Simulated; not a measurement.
{"what": "Modifying a surface, as before an etch: added Br, on bare Pt(111)", "coverage": "3 Br atoms in the cell, which is 3.7 per nm², or 1/4 for each (1×1) cell of the unreconstructed face", "series": "The coverage changes, through 1, 3, 4, 6, 9 and 12 in the cell.", "method": "Plane-wave PAW DFT in our DFT code, with a smooth cutoff centred on 570 eV, a shifted 4×4 mesh, a dipole correction, and Gaussian smearing of 0.2 eV, extrapolated to zero. Slabs and gases were relaxed in r²SCAN+rVV10. RPBE and rev-vdW-DF2 are single points on the r²SCAN+rVV10 structures and lattice, and of those only rev-vdW-DF2 has dispersion. The cell keeps the untreated lattice, so a modified layer can be strained. Energies have no zero-point, thermal or spin–orbit terms, and none is a barrier. Each slab's energy had a search for lower electronic states, spin-polarised ones included. Each gas is the lowest of a few shapes, in each functional's own lowest spin, which needn't be the measured ground state.", "starting_surface": "Pt₆₀, over 80.1 Å². The slab was cut from the bulk crystal, with 5 atomic layers. The lowest 2 are held at the bulk's places.", "search": "Basin hopping with short anneals, on the learned potentials PET-MAD-XS and PET-MAD-S (1.6), which have no spin, tried 8,979 structures, with the added atoms on the surface, in its bonds and beneath it. The lowest structures with other added elements were also tried here, first on a learned potential. The surface's own atoms could move, but none was added or lost. A structure didn't count if a molecule had come off, if two like added atoms had bonded, if one lay among the held atoms, or if it stood over 6 Å above the starting top. DFT calculated 11 of them and relaxed 9, with PET-MAD-S choosing the optimiser's steps. 5 others went uncalculated, for want of time. The lowest in this cell needn't be the real surface's form, nor one that it can reach.", "known_errors": "This kind's check against measurements passed for structures, and missed for energies and levels. In r²SCAN+rVV10, 25 bond lengths of adatoms on metals, Si and Ge were off by a mean 1.3% (0.03 Å), and the commonest site was right in all 30 layers, though for I on Ni(100) the lowest structure was a rebuilt one, and not the measured overlayer. It overbound H, O, Cl and I on metals by a mean 12% of the bond to the free atom (0.41 eV in 14 cases, against a mark of 8%), and by 28% in the four with a halogen. On those 14, rev-vdW-DF2 erred by 12% and RPBE by 5%. They take the lowest calculated coverage, which can be below the measured one. In r²SCAN+rVV10, eight changes of a work function, ionisation energy or electron affinity were off by a mean 38% (0.51 eV, against a mark of 25%), and 11 of 12 measured signs were right. The largest error was 87% (2.6 eV), for O on diamond, where the search found a rebuilt layer that the real surface needn't have. Against nine measured enthalpies of reactions among main-group gases, the bare electronic energies were off by a mean 2% (0.16 eV) in r²SCAN+rVV10, 8% in RPBE, 5% in rev-vdW-DF2 and 2% in HSE06. Against four of tungsten's fluorides, which also lack spin–orbit coupling, r²SCAN+rVV10 overbound by a mean 7% (0.9 eV). Removal energies haven't been checked against measurements, and aren't etch rates. They can jump by several eV between coverages, with how well the hole heals. Of about 1,600 whose remaining atoms another calculation also reached, a fifth were over 10% lower with the rest in its lowest known form. RPBE's removal energies can be far below the others'. In one test each on Si, TiN and HfO₂, relaxing the slabs in RPBE at its own volume raised them by 1, 5 and 19% (up to 0.65 eV), which closed under a fifth of that difference. A second search, twice as hard and from another seed, ended over 0.05 eV a cell above or below the first in 3 of 78 plain overlayers, and in 33 of 76 rebuilt layers. Those 33 differed by a median 3% of the mean reaction energy (0.04 eV), and four by over 10%. On the same structures and one k-point, VASP differed from our DFT code by a mean 0.7% in both 173 reaction energies (0.01 eV) and 100 removal energies (0.03 eV).", "doubts": ["Some of these results are doubtful; see the notes after them."], "lowest_structure_in_r²SCAN+rVV10": "The added atoms lie on the surface, and break none of its back bonds.", "reaction_energies_eV (negative is downhill)": [{"reaction": "1/2 Br₂(g) → Br(surface)", "mean_from_the_starting_surface": {"r²SCAN+rVV10": -1.68, "RPBE": -0.85, "rev-vdW-DF2": -1.45}, "methods_on_its_sign": "they agree", "mean_from_1_to_3_in_the_cell": {"r²SCAN+rVV10": -1.64, "RPBE": -0.8, "rev-vdW-DF2": -1.4}}, {"reaction": "Br(g) → Br(surface)", "mean_from_the_starting_surface": {"r²SCAN+rVV10": -2.85, "RPBE": -1.97, "rev-vdW-DF2": -2.69}, "methods_on_its_sign": "they agree"}, {"reaction": "HBr(g) → Br(surface) + 1/2 H₂(g)", "mean_from_the_starting_surface": {"r²SCAN+rVV10": -1.16, "RPBE": -0.37, "rev-vdW-DF2": -1.01}, "methods_on_its_sign": "they agree"}], "taking_off_an_atom": {"about": "The energy to take one atom of the surface into the gas, alone or with ligands from within 5 Å. PET-MAD-S ranked up to 12 unlike atoms that have enough within that reach, mostly with only their own and the nearest others, and DFT relaxed what the easiest of those left behind. That had no further search, so each value is an upper bound on its reaction's energy in this cell. A lone atom was taken from a modified site. Bonds and moves are net changes, since a like atom can drop into the hole. Only these products were tried.", "from_this_surface": [{"leaves_as": "Pt(g)", "its_unpaired_electrons_in_r²SCAN+rVV10": 2, "energy_eV": {"r²SCAN+rVV10": 6.46, "RPBE": 4.86, "rev-vdW-DF2": 6.2}, "methods_on_the_sign": "they agree", "bonds_cut": {"Pt–Pt": 9, "Pt–Br": 1}, "net_bonds_gained_by_the_rest": {"Pt–Br": -1}, "atoms_tried": 2, "largest_move_of_the_rest_Å": 1.15}, {"leaves_as": "PtBr₂(g)", "its_unpaired_electrons_in_r²SCAN+rVV10": 2, "energy_eV": {"r²SCAN+rVV10": 5.87, "RPBE": 3.24, "rev-vdW-DF2": 5.29}, "methods_on_the_sign": "they agree", "bonds_cut": {"Pt–Pt": 9, "Pt–Br": 5}, "its_ligands": "It had 1 of its 2 ligands, and took 1 from other atoms.", "atoms_tried": 3, "largest_move_of_the_rest_Å": 0.13, "doubts": ["Some of these results are doubtful; see the notes after them."], "with_the_rest_in_its_lowest_known_form": {"about": "Another calculation reached a lower structure of the remaining atoms, by taking Pt off the surface with added Br (1 in the cell). Getting there from this one may take several hops, which weren't calculated.", "energy_eV": {"r²SCAN+rVV10": 5.54, "RPBE": 2.89, "rev-vdW-DF2": 4.97}, "doubts": ["Some of these results are doubtful; see the notes after them."], "notes_on_the_results": {"doubts": ["It's magnetic in r²SCAN+rVV10 (6.4 μB over all atoms) but hardly or not at all in RPBE, so that may be r²SCAN's known excess of magnetism."]}}, "notes_on_the_results": {"doubts": ["It's magnetic in r²SCAN+rVV10 (6.7 μB over all atoms) but hardly or not at all in RPBE, so that may be r²SCAN's known excess of magnetism."]}}], "from_the_starting_surface": [{"leaves_as": "Pt(g)", "its_unpaired_electrons_in_r²SCAN+rVV10": 2, "energy_eV": {"r²SCAN+rVV10": 7.4, "RPBE": 5.82, "rev-vdW-DF2": 7.03}, "methods_on_the_sign": "they agree", "bonds_cut": {"Pt–Pt": 9}, "atoms_tried": 1, "largest_move_of_the_rest_Å": 0.11, "doubts": ["Some of these results are doubtful; see the notes after them."], "notes_on_the_results": {"doubts": ["It's magnetic in r²SCAN+rVV10 (11.0 μB over all atoms) but hardly or not at all in RPBE, so that may be r²SCAN's known excess of magnetism."]}}]}, "the_modified_layer": {"about": "All in r²SCAN+rVV10, as means over each group. For the surface's own atoms, two numbers are the values before and after the modification. Bonds are judged by distance. A back bond joins two of the starting surface's atoms, other than H and terminal groups, and counts as broken once it's 25% longer or another atom has gone into it. ICOHP (more negative for a stronger covalent bond, and not a bond energy) and the bond order ICOBI come from our DFT code's own, still provisional projection, and compare only between bonds of the same elements. Bader's charges are left out where their basins are in doubt. Löwdin's depend on the projection, and show only trends.", "added_atoms": [{"atoms": "3 Br, bonded to 3 Pt, in an fcc hollow", "height_over_those_Å": 2.0, "Bader_charge_e": -0.19, "Löwdin_charge_e": -0.15, "Br–Pt": {"length_Å": 2.606, "ICOHP_eV": -1.51, "ICOBI": 0.24}}], "lowest_and_highest_added_atom_over_the_starting_top_Å": [1.99, 1.99], "mean_distance_to_the_nearest_like_added_atom_Å": {"Br": 4.81}, "the_surface's_atoms": [{"atoms": "9 Pt, bonded to 1 Br of the added atoms", "rise_Å": 0.0, "Bader_charge_e": [-0.05, 0.03], "change_of_Löwdin_charge_e": 0.09, "size_of_the_Hirshfeld_moment_μB": [0.18, 0], "back_bonds_an_atom": {"before": 9.0, "kept": 9.0}, "kept_back_bonds": {"to": "Pt", "length_Å": [2.782, 2.788], "ICOHP_eV": [-1.08, -1.03], "ICOBI": [0.184, 0.164]}}], "broken_back_bonds_in_the_cell": 0, "the_cell's_net_and_summed_absolute_moments_μB": {"before": [14.55, 14.5]}}, "levels_eV": {"work_function_before_and_after": {"r²SCAN+rVV10": [5.79, 5.06], "RPBE": [5.5, 4.78], "rev-vdW-DF2": [5.93, 5.1]}, "its_change": {"r²SCAN+rVV10": -0.73, "RPBE": -0.72, "rev-vdW-DF2": -0.83}}, "other_structures": {"others_that_r²SCAN+rVV10_relaxed_to_within_0.01_to_0.2_eV_a_cell": 3}, "structure": {"about": "Relaxed in r²SCAN+rVV10, in Cartesian Å, and without its 36 deepest atoms.", "cell": [[9.615, 0.0, 0.0], [-4.807, 8.327, 0.0], [0.0, 0.0, 29.0]], "added": ["Br 7.19 1.38 13.04", "Br 0.01 5.53 13.04", "Br 4.82 5.57 13.04"], "others": ["Pt -0.71 1.38 11.08", "Pt -0.85 7.02 11.08", "Pt 3.96 4.08 11.08", "Pt 1.62 0.02 11.06", "Pt 1.62 2.75 11.06", "Pt 3.98 1.38 11.06", "Pt 1.66 5.52 11.03", "Pt -3.15 5.57 11.03", "Pt 1.55 8.28 11.03", "Pt 6.36 2.81 11.03", "Pt -0.81 4.09 11.03", "Pt 4.00 7.00 11.03", "Pt 0.78 1.38 8.78", "Pt -1.59 8.31 8.78", "Pt -1.62 5.55 8.78", "Pt 3.22 8.31 8.78", "Pt -1.59 2.79 8.78", "Pt 3.21 2.79 8.78", "Pt 0.81 6.96 8.78", "Pt 3.18 5.54 8.78", "Pt 5.61 4.14 8.78", "Pt 0.80 4.17 8.74", "Pt 5.62 1.39 8.74", "Pt 5.60 6.93 8.74"]}, "notes_on_the_results": {"doubts": ["Of the starting surface: It's magnetic in r²SCAN+rVV10 (14.5 μB over all atoms) but hardly or not at all in RPBE, so that may be r²SCAN's known excess of magnetism."]}, "run_times": ["r²SCAN+rVV10 relaxation of the starting surface in our DFT code, with other functionals' single points (60 atoms): 2,117 s on 16 vCPUs (AMD EPYC).", "r²SCAN+rVV10 relaxations of a gas in our DFT code, with other functionals' single points, 6 runs (1 to 3 atoms): 29 to 1,522 s each on 8 vCPUs (AMD EPYC).", "relaxations with the treatment undone, on the learned potential PET-MAD-S (1.6): 13 s on 32 vCPUs (AMD EPYC).", "r²SCAN+rVV10 relaxations of the surfaces that products leave behind, in our DFT code, with other functionals' single points, 2 runs (59 to 60 atoms): 1,170 to 3,071 s each on 32 vCPUs (AMD EPYC).", "basin hopping on the learned potentials PET-MAD-XS and PET-MAD-S (1.6), 2 runs (63 atoms): 556 to 668 s each on 16 vCPUs (AMD EPYC, Intel Xeon).", "r²SCAN+rVV10 relaxations of a coverage's candidates in our DFT code, with other functionals' single points (63 atoms): 16,857 s on 32 vCPUs (AMD EPYC).", "relaxations with a learned potential, and not DFT (63 atoms): 1 s on one shared H100."]}